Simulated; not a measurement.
{"material": "amorphous Sb₃₂Si₃₂Te₃₆", "family": "selector and phase-change alloys", "design": {"base": "Te", "second": "Sb", "second_percent": 32, "third": "Si", "third_percent": 32, "fourth": null, "fourth_percent": 0}, "nominal_atomic_percent": {"Sb": 32.0, "Si": 32.0, "Te": 36.0}, "method": "One cell of this glass, which learned potentials quenched from the melt and DFT then relaxed. One cell's values scatter about the glass's. The melts were cooled under a load, which was chosen to bring six trial glasses near their measured densities. So fast a quench leaves more disorder than a real glass has, and the composition may really crystallise or unmix. VASP then calculated the cells in r²SCAN+rVV10 at one k-point, without spin. A cell counts as relaxed if no force is over 0.15 eV/Å. A learned potential proposes how the ions follow a strain or a field, and directions in which it slides are pinned. That can leave one cell's modulus a fifth too high. The moduli are Voigt's averages, an upper bound. Neighbours are counted within 0.4 Å of the sum of their covalent radii but not across four-membered rings, and their means are over the atoms. The mean bond length averages each kind of bond's median. The formation energy is from the elements' crystals and molecules, whose runs had their own cutoff and k-meshes, with no correction. The electrons' responses are plain r²SCAN's. The spectrum is of independent electrons on a finer mesh, with the empty bands raised by HSE06's shift. Tauc's line is fitted where α is 100,000 to 400,000 per cm. The index is at 1550 nm, from that spectrum alone. The index leaves out the defects' absorption, below the Tauc gap or under 0.25 eV in r²SCAN. A nearly gapless cell's index can be a fifth from the others'.", "check_against_measurements": {"summary": "Against measurements on chalcogenide films and glasses, this method's mean error, and its root-mean-square error in a change, were: density 3% low and 4% (32 cases, and 1 with no value); Young's modulus 14% low and 20% (32 cases); index 7% high and 11% (18 cases); dielectric constant κ 4% high and 24% (8 cases, and 2 with no value); Tauc gap 22% low and 29% (27 cases). Over amorphous materials of all sorts, they were 1% high and 2% for 50 bond lengths, and 1% high and 13% for 53 coordination numbers. Between like materials the Tauc gap did no better than predicting no change. There were too few cases to judge dielectric constant κ. No formation energy or thermal conductivity was compared.", "properties": {"density": {"bar": "met", "least_change_taken_as_resolved": "10%"}, "Young's modulus": {"bar": "missed, with an error in a change of 20%, against a bar of 13% and 44% for predicting no change", "least_change_taken_as_resolved": "22%"}, "refractive index": {"bar": "missed, with an error in a change of 11%, against a bar of 3.5% and 22% for predicting no change", "least_change_taken_as_resolved": "13%"}, "mean bond length": {"bar": "missed, with an error in a change of 2.7% among films, against a bar of 2% and 22% for predicting no change", "least_change_taken_as_resolved": "4%"}, "mean coordination number": {"bar": "missed, with an error in a change of 13% (15% among films), against a bar of 10% and 69% for predicting no change", "least_change_taken_as_resolved": "17%"}}, "failed": {"Tauc gap, between like materials": "an error in a change of 29%, against a bar of 9% and 24% for predicting no change"}}, "atoms_in_the_cell": {"Sb": 32, "Si": 32, "Te": 36}, "density_g_per_cm3": 4.919, "youngs_modulus_gpa": 30.609, "mean_coordination": 3.0, "mean_bond_length_angstrom": 2.644, "formation_energy_ev_per_atom": 0.079, "refractive_index": 4.372, "tauc_gap_ev": 0.784, "bulk_modulus_gpa": 21.97, "shear_modulus_gpa": 12.072, "hse06_gap_between_levels_at_gamma_ev": 0.563, "failures": ["It gave no response to a field. Its gap in r²SCAN is under 0.25 eV, which is too narrow for a finite field."], "structure_from_the_learned_potential": {"cubic_cell_side_angstrom": 14.692, "positions_angstrom": {"Sb": [[14.234, 2.436, 1.178], [9.919, 5.495, 0.491], [6.79, 0.557, 3.402], [3.527, 7.766, 5.136], [13.396, 2.693, 3.922], [6.63, 2.618, 13.551], [12.156, 6.855, 10.425], [12.786, 14.534, 3.551], [8.471, 12.861, 4.282], [2.427, 6.267, 10.248], [11.713, 11.199, 8.09], [10.193, 11.639, 0.877], [1.084, 8.199, 8.465], [7.652, 6.689, 5.921], [6.607, 0.717, 11.362], [14.401, 3.037, 11.407], [2.693, 14.005, 2.066], [11.096, 12.925, 5.469], [12.678, 7.893, 1.695], [4.31, 14.173, 4.436], [1.765, 4.213, 1.163], [6.056, 11.34, 0.837], [10.894, 4.121, 10.583], [1.029, 12.447, 9.728], [13.677, 13.217, 11.635], [9.18, 5.222, 8.412], [2.66, 12.127, 12.167], [6.354, 8.649, 14.373], [6.92, 2.784, 9.391], [2.951, 10.55, 5.739], [12.314, 10.01, 14.39], [12.327, 3.968, 14.348]], "Si": [[7.415, 1.096, 7.506], [13.568, 6.851, 8.184], [8.274, 10.136, 3.959], [13.504, 9.373, 4.972], [9.562, 2.542, 5.358], [2.986, 2.838, 13.933], [1.174, 4.083, 9.459], [2.687, 2.519, 8.564], [5.726, 9.227, 8.274], [10.097, 7.639, 9.051], [14.461, 4.756, 7.719], [0.337, 9.994, 10.26], [5.299, 7.335, 6.983], [8.699, 9.097, 6.03], [4.541, 5.854, 8.701], [12.454, 7.692, 6.253], [4.757, 3.584, 8.123], [8.764, 8.948, 10.536], [10.712, 8.915, 7.183], [6.476, 8.55, 10.378], [12.204, 13.384, 1.162], [1.164, 2.615, 4.889], [5.048, 11.716, 4.753], [5.182, 8.081, 3.129], [7.213, 6.835, 3.3], [1.754, 1.708, 12.278], [7.529, 10.457, 7.498], [9.757, 14.552, 13.195], [6.79, 12.238, 6.224], [6.045, 10.289, 3.205], [10.723, 4.335, 6.444], [7.219, 2.108, 5.441]], "Te": [[6.41, 6.057, 10.412], [1.149, 9.804, 12.665], [12.522, 10.061, 10.629], [5.916, 13.856, 7.962], [11.603, 10.609, 3.815], [7.689, 4.601, 2.162], [0.703, 13.277, 4.018], [12.044, 0.534, 14.07], [4.366, 4.474, 12.683], [10.209, 1.773, 3.075], [13.727, 6.431, 14.194], [8.94, 8.388, 2.221], [9.928, 0.716, 7.202], [11.468, 5.953, 4.649], [1.272, 5.024, 5.693], [2.971, 2.525, 3.102], [4.973, 9.567, 12.073], [1.653, 1.004, 6.79], [8.095, 0.363, 0.227], [4.521, 0.956, 14.622], [8.916, 4.742, 12.606], [14.145, 11.836, 0.858], [3.754, 10.78, 8.449], [3.989, 7.536, 1.016], [3.227, 11.312, 1.084], [13.278, 0.826, 10.05], [5.326, 3.783, 5.653], [9.469, 8.605, 12.872], [9.443, 0.794, 10.911], [14.286, 11.031, 6.727], [8.74, 11.344, 9.575], [1.017, 14.255, 13.458], [12.674, 2.996, 7.426], [3.251, 0.849, 10.416], [9.769, 12.101, 12.826], [0.368, 8.637, 3.151]]}}, "structure_relaxed_by_dft": {"cubic_cell_side_angstrom": 14.689, "positions_angstrom": {"Sb": [[14.119, 2.564, 1.192], [9.602, 5.738, 0.11], [6.715, 0.607, 3.324], [3.516, 7.748, 5.188], [13.422, 2.614, 3.972], [6.591, 2.575, 13.531], [12.206, 6.693, 10.377], [12.696, 14.54, 3.438], [8.516, 12.842, 4.288], [2.375, 6.272, 10.272], [11.662, 11.121, 8.099], [10.196, 11.689, 0.901], [1.14, 8.184, 8.438], [7.627, 6.676, 5.903], [6.552, 0.665, 11.322], [14.278, 3.009, 11.419], [2.572, 14.04, 2.151], [11.205, 12.935, 5.439], [12.838, 7.87, 1.697], [4.294, 14.201, 4.489], [1.739, 4.239, 1.239], [6.046, 11.433, 0.923], [11.138, 3.958, 10.143], [1.1, 12.37, 9.885], [13.685, 13.218, 11.732], [9.112, 5.204, 8.364], [2.651, 12.025, 12.366], [6.289, 8.767, 14.391], [6.892, 2.789, 9.403], [2.969, 10.545, 5.721], [12.266, 9.98, 14.407], [12.312, 4.351, 14.389]], "Si": [[7.364, 1.154, 7.442], [13.607, 6.844, 8.15], [8.265, 10.137, 3.983], [13.544, 9.379, 5.01], [9.488, 2.63, 5.255], [2.922, 2.859, 13.975], [1.121, 4.07, 9.511], [2.641, 2.503, 8.628], [5.727, 9.23, 8.285], [10.142, 7.549, 9.036], [14.458, 4.741, 7.726], [0.33, 9.914, 10.281], [5.302, 7.311, 7.03], [8.716, 9.055, 6.023], [4.556, 5.842, 8.796], [12.498, 7.646, 6.216], [4.713, 3.567, 8.174], [8.808, 8.863, 10.49], [10.741, 8.828, 7.165], [6.496, 8.588, 10.382], [12.223, 13.399, 1.028], [1.218, 2.537, 4.91], [5.069, 11.735, 4.799], [5.13, 8.11, 3.147], [7.155, 6.864, 3.283], [1.679, 1.732, 12.337], [7.548, 10.414, 7.495], [9.736, 14.512, 13.153], [6.829, 12.242, 6.259], [6.031, 10.294, 3.256], [10.634, 4.422, 6.357], [7.131, 2.204, 5.379]], "Te": [[6.411, 6.103, 10.565], [1.194, 9.607, 12.68], [12.496, 10.021, 10.632], [5.959, 13.858, 8.014], [11.603, 10.552, 3.845], [7.598, 4.672, 2.083], [0.583, 13.275, 4.084], [12.034, 0.588, 13.983], [4.333, 4.473, 12.712], [10.208, 1.93, 2.967], [14.064, 6.571, 14.2], [8.904, 8.416, 2.195], [9.889, 0.815, 7.093], [11.565, 5.944, 4.563], [1.3, 4.948, 5.719], [3.031, 2.52, 3.108], [5.423, 10.136, 12.043], [1.597, 0.971, 6.86], [8.09, 0.322, 0.23], [4.472, 0.938, 14.635], [9.278, 3.987, 12.646], [14.165, 11.829, 0.75], [3.74, 10.778, 8.451], [3.935, 7.611, 0.999], [3.206, 11.346, 1.127], [13.49, 0.713, 9.947], [5.205, 3.815, 5.677], [9.45, 8.497, 12.889], [9.407, 0.655, 10.82], [14.286, 10.968, 6.82], [8.79, 11.302, 9.545], [0.964, 14.283, 13.551], [12.553, 3.053, 7.478], [3.175, 0.84, 10.482], [9.664, 12.04, 12.849], [0.449, 8.782, 3.148]]}}, "run_times": ["melt and quench on a learned NEP in LAMMPS, and an anneal on PET-MAD-S 1.6, 6 runs (100 atoms): 1,237 to 1,285 s each on 4 vCPUs (AMD EPYC).", "r²SCAN+rVV10 relaxation in VASP, 6 runs (100 atoms): 309 to 907 s each on 16 vCPUs (AMD EPYC, Intel Xeon).", "r²SCAN response to a field in VASP, with no result, 3 runs: 92 to 5,243 s each on 16 vCPUs (AMD EPYC, Intel Xeon).", "r²SCAN+rVV10 elastic constants in VASP, 6 runs (100 atoms): 659 to 1,701 s each on 16 vCPUs (AMD EPYC, Intel Xeon).", "HSE06 levels in VASP, 4 runs (100 atoms): 146 to 240 s each on 16 vCPUs (AMD EPYC).", "r²SCAN optical spectrum in VASP, 4 runs (100 atoms): 444 to 999 s each on 16 vCPUs (AMD EPYC, Intel Xeon).", "r²SCAN response to a field in VASP (100 atoms): 1,749 s on 16 vCPUs (Intel Xeon).", "r²SCAN+rVV10 force constants in VASP (100 atoms): 780 s on 16 vCPUs (AMD EPYC)."]}